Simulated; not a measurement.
{"formula": "La12Ni5Bi", "space_group": "Immm", "property": "electric field gradients and quadrupole couplings", "method": {"name": "r²SCAN", "program": "our DFT code", "known_error": "In our tests on 74 crystals, 83 quadrupole couplings of various elements lay typically 10% from the measured ones, and within 25% four times in five, though small ones can be far off."}, "notes": ["The gradients are for atoms at rest. Vzz is the tensor's principal value of largest size. A coupling is the size of eQVzz/h, for the isotope's tabulated quadrupole moment Q (Stone, IAEA, INDC(NDS)-0833, 2021, and for Bi arXiv:2503.19488). A site's number counts its element's sites in the structure's order. The gradients are calculated with harder PAW data than usual, which can change the gradients at elements other than Bi by about a tenth.", "Spin–orbit coupling is left out, which can move the gradients at and beside Bi. In our tests it moved some heavy elements' by next to nothing, and Bi's in Bi₂Se₃ by over half."], "caution": "Some of these results are doubtful; see the notes after them.", "structure": {"cell": {"a": 9.743, "b": 10.147, "c": 10.685}, "sites": [["La", "8l", 0, 0.1864, 0.1919], ["La", "8m", 0.3154, 0, 0.325], ["La", "8n", 0.3091, 0.1775, 0], ["Ni", "2a", 0, 0, 0], ["Ni", "4g", 0, 0.3682, 0], ["Ni", "4j", 0.5, 0, 0.124], ["Bi", "2c", 0.5, 0.5, 0]], "relaxed_in": "r²SCAN", "starting_structure": "a calculated one from the Alexandria database"}, "values": {"sites": {"La1": {"Vzz_1e21_V_per_m2": -8.19, "asymmetry": 0.22, "isotope": "139La", "quadrupole_coupling_size_MHz": 40.8, "highest_NQR_line_MHz": 8.69}, "La2": {"Vzz_1e21_V_per_m2": -4.49, "asymmetry": 0.02, "isotope": "139La", "quadrupole_coupling_size_MHz": 22.4, "highest_NQR_line_MHz": 4.8}, "La3": {"Vzz_1e21_V_per_m2": -4.87, "asymmetry": 0.24, "isotope": "139La", "quadrupole_coupling_size_MHz": 24.2, "highest_NQR_line_MHz": 5.16}, "Ni1": {"Vzz_1e21_V_per_m2": -9.97, "asymmetry": 0.06, "isotope": "61Ni", "quadrupole_coupling_size_MHz": 39.1, "highest_NQR_line_MHz": 19.5}, "Ni2": {"Vzz_1e21_V_per_m2": 5.85, "asymmetry": 0.5, "isotope": "61Ni", "quadrupole_coupling_size_MHz": 22.9, "highest_NQR_line_MHz": 11.9}, "Ni3": {"Vzz_1e21_V_per_m2": 6.88, "asymmetry": 0.54, "isotope": "61Ni", "quadrupole_coupling_size_MHz": 27.0, "highest_NQR_line_MHz": 14.1}, "Bi": {"Vzz_1e21_V_per_m2": -13.8, "asymmetry": 0.13, "Vzz_axis": "along a", "isotope": "209Bi", "quadrupole_coupling_size_MHz": 141, "highest_NQR_line_MHz": 23.5}}}, "ground_state": {"method": "r²SCAN", "program": "our DFT code", "energy_above_hull_meV_per_atom": 16, "magnetic_order": "none"}, "notes_on_the_results": {"notes": ["By Löwdin's projections, Bi's p orbital along the axis of Vzz holds 1.27 electrons, and the two across it 1.26 each on average. These counts move charge from anions to cations, so they compare only between sites with like neighbours, and to about 0.03 electron. In our tests an imbalance of under 0.2 electron followed the gradient poorly.", "The gradient at Ni1, Ni2 and Ni3 is less sure than the known error says. In our repeats of gradients over 0.3 × 10²¹ V/m² that passed our other checks, our DFT code's and VASP's sizes differed by over a quarter at 17 of 48 sites of Ni and 12 of 44 of Ir, against 4% of all others.", "At La1, La2, La3, Ni1, Ni2 and Ni3, a coarser mesh of k-points may change the gradient by up to a quarter, or by 0.04 × 10²¹ V/m² where it is small."]}, "run_times": {"this_property": ["Our DFT code, r²SCAN single point with electric field gradients, 2 runs (18 atoms, 800 eV cutoff): 84 s (192 k-points) and 2.6 min (384 k-points) on 16 vCPUs.", "Our DFT code, r²SCAN single point (18 atoms, 192 k-points): 43 s on 16 vCPUs (Intel Xeon).", "Together these used 75 vCPU-minutes."]}}